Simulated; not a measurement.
{"material": "amorphous Si₅₅Ca₃₀Mg₁₅ oxide", "family": "silicate glasses and oxynitrides", "design": {"base": "Si", "second": "Mg", "second_percent": 15, "third": "Ca", "third_percent": 30, "fourth": null, "fourth_percent": 0, "nitrogen": 0}, "nominal_atomic_percent": {"Ca": 11.76, "Mg": 5.88, "O": 60.78, "Si": 21.57}, "method": "One cell of this glass, which learned potentials quenched from the melt and DFT then relaxed. One cell's values scatter about the glass's. Springs kept the hot anions from pairing. So fast a quench leaves more disorder than a real glass has, and the composition may really crystallise or unmix. VASP then calculated the cells in r²SCAN+rVV10 at one k-point, without spin. A cell counts as relaxed if no force is over 0.15 eV/Å. A learned potential proposes how the ions follow a strain or a field, and directions in which it slides are pinned. That can leave one cell's modulus a fifth too high. The moduli are Voigt's averages, an upper bound. Neighbours are counted within 1.32 times the cation's usual distance to its three nearest anions, and their means are over the cations. The mean bond length averages each kind of bond's median. The formation energy is from the elements' crystals and molecules, whose runs had their own cutoff and k-meshes, with no correction. The electrons' responses are plain r²SCAN's. The spectrum is of independent electrons on a finer mesh, with the empty bands raised by HSE06's shift. Tauc's line is fitted where α is 30,000 to 200,000 per cm, and no gap is given where it ends well below the cells' lowest transitions. The index is at 633 nm, from ε∞ in a finite field, with that spectrum's dispersion.", "check_against_measurements": {"summary": "Against measurements on dense films and bulk glasses of oxides and oxynitrides, this method's mean error, and its root-mean-square error in a change, were: density 1% low and 5% (45 cases); Young's modulus 18% low and 21% (29 cases); index 1% high and 3% (34 cases); dielectric constant κ 3% low and 37% (76 cases); Tauc gap 13% low and 23% (31 cases, and 1 with no value). Over amorphous materials of all sorts, they were 1% high and 2% for 50 bond lengths, and 1% high and 13% for 53 coordination numbers. No formation energy or thermal conductivity was compared.", "properties": {"density": {"bar": "met", "least_change_taken_as_resolved": "12%"}, "Young's modulus": {"bar": "missed, with an error in a change of 21% (23% among films), against a bar of 11% and 64% for predicting no change", "least_change_taken_as_resolved": "26%"}, "refractive index": {"bar": "missed, with an error in a change of 4.1% among films, against a bar of 3.5% and 19% for predicting no change", "least_change_taken_as_resolved": "7%"}, "dielectric constant κ": {"bar": "missed, with an error in a change of 37% (45% among films), against a bar of 15% and 90% for predicting no change", "least_change_taken_as_resolved": "45%"}, "Tauc gap": {"bar": "missed, with an error in a change of 23%, against a bar of 9% and 39% for predicting no change", "least_change_taken_as_resolved": "26%"}, "mean bond length": {"bar": "missed, with an error in a change of 2.7% among films, against a bar of 2% and 22% for predicting no change", "least_change_taken_as_resolved": "4%"}, "mean coordination number": {"bar": "missed, with an error in a change of 13% (15% among films), against a bar of 10% and 69% for predicting no change", "least_change_taken_as_resolved": "17%"}}}, "atoms_in_the_cell": {"Ca": 12, "Mg": 6, "O": 62, "Si": 22}, "density_g_per_cm3": 2.709, "youngs_modulus_gpa": 78.469, "mean_coordination": 4.775, "mean_bond_length_angstrom": 1.98, "formation_energy_ev_per_atom": -3.108, "static_dielectric_constant": 7.559, "refractive_index": 1.598, "tauc_gap_ev": 6.147, "bulk_modulus_gpa": 60.991, "shear_modulus_gpa": 30.519, "electronic_dielectric_constant": 2.517, "hse06_gap_between_levels_at_gamma_ev": 5.611, "failures": [], "structure_from_the_learned_potential": {"cubic_cell_side_angstrom": 11.136, "positions_angstrom": {"Ca": [[1.614, 1.872, 7.959], [3.198, 5.021, 7.231], [0.166, 6.288, 4.728], [6.825, 3.285, 5.649], [3.683, 1.542, 4.702], [10.299, 0.705, 10.103], [5.255, 6.405, 1.189], [8.513, 0.333, 3.92], [0.463, 2.548, 2.48], [5.11, 9.427, 0.418], [10.042, 4.045, 9.06], [0.342, 10.14, 5.316]], "Mg": [[0.846, 7.384, 8.22], [8.646, 9.342, 1.201], [3.215, 0.766, 0.79], [4.393, 7.857, 8.292], [0.293, 8.354, 0.284], [4.644, 5.282, 4.08]], "O": [[10.362, 8.326, 4.793], [9.447, 2.181, 3.156], [10.453, 10.286, 0.716], [2.604, 6.666, 8.719], [5.099, 3.492, 1.098], [2.945, 10.152, 11.023], [7.058, 7.84, 0.622], [2.32, 8.721, 4.2], [10.333, 6.335, 8.343], [7.404, 1.68, 10.421], [10.285, 2.005, 8.041], [4.386, 7.613, 10.316], [8.574, 8.353, 8.166], [7.976, 4.288, 3.823], [8.127, 5.598, 1.453], [0.001, 2.615, 10.95], [1.245, 9.173, 1.873], [8.463, 9.342, 3.109], [5.265, 3.24, 3.829], [6.161, 6.074, 3.136], [3.886, 5.069, 10.591], [2.073, 6.668, 0.249], [2.902, 2.644, 10.922], [1.027, 8.768, 9.653], [1.358, 4.371, 1.043], [6.671, 1.684, 1.968], [1.165, 4.781, 6.076], [10.952, 10.967, 3.332], [5.857, 5.284, 5.823], [7.839, 5.986, 7.402], [8.652, 6.76, 3.831], [9.668, 7.665, 0.619], [6.674, 0.96, 5.341], [6.162, 7.879, 7.19], [2.924, 2.926, 6.412], [0.493, 2.179, 5.888], [8.324, 6.268, 9.98], [3.84, 8.816, 6.32], [10.655, 4.387, 3.783], [5.275, 3.089, 9.603], [5.099, 0.607, 0.087], [7.355, 10.605, 0.66], [3.814, 8.21, 2.02], [9.709, 0.371, 5.952], [5.073, 5.935, 8.176], [1.244, 0.212, 9.322], [2.218, 11.062, 6.319], [3.4, 6.425, 5.235], [3.269, 9.749, 8.503], [4.684, 0.159, 6.784], [1.461, 6.773, 2.66], [1.398, 3.995, 9.277], [1.377, 0.725, 1.464], [7.875, 3.682, 8.822], [3.554, 5.349, 2.291], [9.167, 3.003, 5.681], [7.915, 8.777, 5.533], [2.065, 3.036, 3.989], [4.067, 1.382, 2.487], [7.026, 10.343, 7.483], [6.5, 1.763, 7.795], [1.401, 7.813, 6.411]], "Si": [[5.267, 2.456, 2.401], [6.23, 6.161, 7.107], [0.418, 10.658, 1.898], [6.294, 0.488, 6.813], [8.866, 8.325, 4.264], [3.432, 10.28, 6.958], [9.391, 3.481, 4.054], [4.327, 3.515, 10.822], [10.111, 1.831, 6.433], [6.626, 0.868, 0.507], [3.208, 6.521, 10.196], [1.376, 3.428, 10.775], [7.696, 5.71, 3.052], [8.302, 6.843, 0.378], [2.358, 8.241, 2.639], [1.594, 3.366, 5.475], [8.796, 6.753, 8.49], [2.163, 5.682, 1.629], [7.478, 8.856, 7.06], [2.083, 10.028, 9.699], [2.752, 7.843, 5.534], [6.809, 2.604, 9.192]]}}, "structure_relaxed_by_dft": {"cubic_cell_side_angstrom": 11.109, "positions_angstrom": {"Ca": [[1.615, 1.841, 7.92], [3.118, 4.99, 7.276], [0.154, 6.265, 4.72], [6.802, 3.272, 5.632], [3.669, 1.534, 4.675], [10.295, 0.721, 10.118], [5.244, 6.392, 1.195], [8.489, 0.325, 3.882], [0.456, 2.57, 2.436], [5.113, 9.412, 0.427], [10.052, 4.029, 9.007], [0.35, 10.105, 5.302]], "Mg": [[0.82, 7.397, 8.208], [8.613, 9.3, 1.18], [3.2, 0.77, 0.777], [4.387, 7.841, 8.278], [0.294, 8.326, 0.294], [4.614, 5.259, 4.089]], "O": [[10.35, 8.305, 4.741], [9.429, 2.167, 3.113], [10.418, 10.244, 0.717], [2.582, 6.689, 8.708], [5.106, 3.495, 1.095], [2.955, 10.109, 11.034], [7.054, 7.817, 0.635], [2.335, 8.724, 4.203], [10.308, 6.311, 8.323], [7.399, 1.701, 10.388], [10.281, 1.98, 8.011], [4.393, 7.603, 10.299], [8.543, 8.328, 8.166], [7.943, 4.256, 3.817], [8.099, 5.557, 1.458], [0.009, 2.657, 10.886], [1.243, 9.158, 1.877], [8.424, 9.308, 3.084], [5.25, 3.225, 3.825], [6.127, 6.052, 3.135], [3.863, 5.071, 10.578], [2.065, 6.678, 0.265], [2.91, 2.644, 10.887], [1.017, 8.767, 9.64], [1.368, 4.376, 1.021], [6.66, 1.67, 1.961], [1.114, 4.744, 6.079], [10.916, 10.945, 3.33], [5.833, 5.261, 5.795], [7.812, 5.971, 7.369], [8.619, 6.725, 3.838], [9.658, 7.613, 0.62], [6.661, 0.952, 5.31], [6.138, 7.853, 7.172], [2.911, 2.916, 6.379], [0.491, 2.139, 5.835], [8.285, 6.237, 9.956], [3.824, 8.785, 6.332], [10.626, 4.377, 3.754], [5.282, 3.118, 9.564], [5.085, 0.633, 0.062], [7.344, 10.581, 0.63], [3.816, 8.185, 2.022], [9.667, 0.336, 5.931], [5.035, 5.909, 8.153], [1.275, 0.244, 9.351], [2.191, 11.034, 6.344], [3.353, 6.392, 5.239], [3.278, 9.739, 8.512], [4.672, 0.16, 6.764], [1.463, 6.764, 2.676], [1.452, 4.002, 9.215], [1.353, 0.736, 1.432], [7.887, 3.688, 8.767], [3.55, 5.327, 2.301], [9.144, 2.969, 5.65], [7.904, 8.744, 5.522], [2.056, 3.041, 3.954], [4.057, 1.372, 2.471], [7.011, 10.317, 7.465], [6.49, 1.767, 7.765], [1.371, 7.821, 6.4]], "Si": [[5.259, 2.451, 2.393], [6.198, 6.135, 7.085], [0.408, 10.632, 1.893], [6.282, 0.488, 6.787], [8.841, 8.297, 4.244], [3.422, 10.256, 6.962], [9.366, 3.459, 4.029], [4.332, 3.523, 10.791], [10.085, 1.797, 6.404], [6.618, 0.876, 0.487], [3.197, 6.529, 10.18], [1.404, 3.443, 10.722], [7.661, 5.679, 3.055], [8.285, 6.798, 0.383], [2.359, 8.234, 2.645], [1.576, 3.347, 5.447], [8.764, 6.722, 8.469], [2.164, 5.678, 1.638], [7.456, 8.827, 7.045], [2.091, 10.011, 9.706], [2.733, 7.824, 5.537], [6.812, 2.62, 9.152]]}}, "run_times": ["melt and quench on the learned potential PET-MAD-S 1.6 (with VASP's single points, to correct its pressure), 6 runs (102 atoms): 8,288 to 9,373 s each on 4 vCPUs (AMD EPYC).", "r²SCAN+rVV10 relaxation in VASP, 6 runs (102 atoms): 305 to 714 s each on 16 vCPUs (AMD EPYC, Intel Xeon).", "r²SCAN response to a field in VASP, 4 runs (102 atoms): 873 to 1,743 s each on 16 vCPUs (AMD EPYC, Intel Xeon).", "r²SCAN+rVV10 force constants in VASP, 4 runs (102 atoms): 636 to 1,038 s each on 16 vCPUs (AMD EPYC).", "r²SCAN+rVV10 elastic constants in VASP, 6 runs (102 atoms): 968 to 1,094 s each on 16 vCPUs (AMD EPYC, Intel Xeon).", "HSE06 levels in VASP, 4 runs (102 atoms): 175 to 229 s each on 16 vCPUs (AMD EPYC).", "r²SCAN optical spectrum in VASP, 4 runs (102 atoms): 714 to 1,046 s each on 16 vCPUs (AMD EPYC)."]}